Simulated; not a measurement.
{"formula": "KYGeS4", "space_group": "P2_1", "property": "electric field gradients and quadrupole couplings", "method": {"name": "r²SCAN+rVV10", "program": "dft", "known_error": "In our tests on 74 crystals, 83 quadrupole couplings of various elements lay typically 10% from the measured ones, and within 25% four times in five, though small ones can be far off."}, "notes": ["The gradients are for atoms at rest. Vzz is the tensor's principal value of largest size. A coupling is the size of eQVzz/h, for the isotope's tabulated quadrupole moment Q (Stone, IAEA, INDC(NDS)-0833, 2021). A site's number counts its element's sites in the structure's order.", "The remaining notes are on the crystal's structure and ground state.", "The gap in r²SCAN+rVV10 is typically 20 to 30% too narrow, by our tests."], "caution": "Some of these results are doubtful; see the notes after them.", "values": {"sites": {"K": {"Vzz_1e21_V_per_m2": 0.86, "asymmetry": 0.31, "Vzz_axis": "at 53° to its shortest bond (to S)", "isotope": "39K", "quadrupole_coupling_size_MHz": 1.26, "highest_NQR_line_MHz": 0.641}, "Y": {"Vzz_1e21_V_per_m2": -3.73, "asymmetry": 0.81}, "Ge": {"Vzz_1e21_V_per_m2": -2.88, "asymmetry": 0.77, "isotope": "73Ge", "quadrupole_coupling_size_MHz": 13.7, "highest_NQR_line_MHz": 2.17}, "S1": {"Vzz_1e21_V_per_m2": 12.2, "asymmetry": 0.31, "isotope": "33S", "quadrupole_coupling_size_MHz": 20.5, "highest_NQR_line_MHz": 10.4}, "S2": {"Vzz_1e21_V_per_m2": 14.6, "asymmetry": 0.22, "isotope": "33S", "quadrupole_coupling_size_MHz": 24.5, "highest_NQR_line_MHz": 12.3}, "S3": {"Vzz_1e21_V_per_m2": 11.9, "asymmetry": 0.11, "isotope": "33S", "quadrupole_coupling_size_MHz": 20.0, "highest_NQR_line_MHz": 10.0}, "S4": {"Vzz_1e21_V_per_m2": 12.8, "asymmetry": 0.08, "isotope": "33S", "quadrupole_coupling_size_MHz": 21.5, "highest_NQR_line_MHz": 10.8}}}, "structure": {"cell": {"a": 6.462, "b": 6.639, "c": 8.515, "beta": 107.81}, "sites": [["K", "2a", 0.2393, 0, 0.4375], ["Y", "2a", 0.2698, 0.0158, 0.9476], ["Ge", "2a", 0.2782, 0.4812, 0.1777], ["S", "2a", 0.0667, 0.4173, 0.9247], ["S", "2a", 0.0764, 0.4787, 0.3411], ["S", "2a", 0.4717, 0.7417, 0.7773], ["S", "2a", 0.4859, 0.752, 0.2057]], "relaxed_in": "r²SCAN+rVV10", "starting_structure": "a calculated one from the Materials Project"}, "ground_state": {"method": "r²SCAN+rVV10", "program": "dft", "energy_above_hull_meV_per_atom": 0, "magnetic_order": "none"}, "notes_on_the_results": {"notes": ["Where the asymmetry is near 1, Vzz's sign and axis say little."]}, "run_times": {"this_property": ["r²SCAN+rVV10 single point with electric field gradients (14 atoms, 120 k-points): 13 s on 16 vCPUs (AMD EPYC)."]}}